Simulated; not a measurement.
{"formula": "NpAm2O6", "space_group": "P-3m1", "property": "orbital make-up of the electronic states", "method": {"name": "r²SCAN+U (U = 1 eV on Np), with Löwdin's projections of the states", "program": "dft", "known_error": "We haven't tested it with a U on an f shell, and without a U another choice of orbitals often changes a share by 10 to 60% of itself, and typically moves a centre by 0.1 eV, or by 0.3 for an early metal's d and 0.7 for a metal's p."}, "notes": ["The DFT code projects the states on free atoms' orbitals, made orthogonal by Löwdin's method, and our own script averages over energy, so counts and shares are approximate.", "A shell's centre is the mean energy of the middle 80% of its filled states, over all its element's atoms, and its marks are the means around their 10% and 90% points. Its count includes its share of the bonds, so a formally empty shell has one too.", "What a shell has below the lowest energy that is counted, as in the 2s bands of N, O and F, is left out, so its count can be short.", "Energies are from the Fermi level, and states are counted down to −12 eV. A shell may have gaps between its marks, so its centre is a mean and needn't be a level. Weight in a distant band can pull a mark far out, and the centre too.", "The U lowers the filled states of the shell that it acts on and raises the empty ones, so these figures depend on its size.", "In reality the 5f states of Np and Am are much changed by spin–orbit coupling and by correlation, which are left out, so their figures are only a rough guide.", "Densities of states are of both spins, and are converged to about 5%, except beside narrow peaks and in dips. Those at the Fermi level are averaged over about 0.1 eV, so beside a steep edge they take in its tail.", "The rest of the states lies in shells that aren't named, such as most elements' outer s, or in no orbital, as between the atoms. Most metals' empty p shells aren't projected on, so their neighbours' counts and shares take in part of that weight.", "The d shells of Np and Am are wide enough to take in part of the neighbours' states, so their weight in the filled states and at the Fermi level can be too high.", "The remaining notes are on the crystal's structure and ground state.", "Nearly all the compounds of Am from which the hull is built are copies of like elements' compounds, so a missing competing phase is likelier than usual.", "A partly filled 5f shell has several states in r²SCAN, and a calculation can end in one that is up to 0.1 eV per atom above the lowest, with another gap and another ranking of the magnetic orders. In our tests against measurement, r²SCAN bound trivalent americium too weakly, by about 0.8 eV for each Am atom, and tetravalent by 0.4. So it can make americium divalent where it really isn't.", "The ground state's moments on neptunium and americium are the spins alone, without the orbital moments that spin–orbit coupling brings. The real moments on neptunium and americium, and their order, may be quite different, or they may vanish.", "r²SCAN+U can choose the wrong magnetic order, or give one to a crystal that really has none."], "caution": "The crystal's structure or ground state is in some doubt; see the notes after the results.", "values": {"filled_shells": {"Np 6d": {"electrons_per_atom": 1.4, "centre_eV": -4.48, "lower_mark_eV": -5.5, "upper_mark_eV": -2.7}, "Np 5f": {"electrons_per_atom": 3.7, "centre_eV": -1.29, "lower_mark_eV": -3.7, "upper_mark_eV": -0.4}, "Am 6d": {"electrons_per_atom": 1.2, "centre_eV": -4.29, "lower_mark_eV": -5.3, "upper_mark_eV": -2.6}, "Am 5f": {"electrons_per_atom": 6.0, "centre_eV": -1.39, "lower_mark_eV": -3.3, "upper_mark_eV": -0.3}, "O 2p": {"electrons_per_atom": 4.7, "centre_eV": -3.46, "lower_mark_eV": -5.0, "upper_mark_eV": -1.9}}, "states_at_the_fermi_level_per_eV_per_atom": 0.58, "mean_states_per_eV_per_atom_in_ranges_from_the_fermi_level": {"−1.5 to 0 eV": 0.94, "−0.3 to 0 eV": 0.65, "0 to 0.3 eV": 0.57, "0 to 1.5 eV": 0.3}, "shares_at_the_fermi_level_percent": {"Am 5f": 56, "O 2p": 26, "Np 5f": 14, "Am 6d": 2, "Np 6d": 1, "the rest": 2}, "states_at_the_fermi_level_per_eV_per_atom_of_its_element": {"Np 6d": 0.027, "Np 5f": 0.73, "Am 6d": 0.04, "Am 5f": 1.44, "O 2p": 0.22}}, "structure": {"cell": {"a": 3.815, "c": 9.355}, "sites": [["Np", "1a", 0, 0, 0], ["Am", "2d", "1/3", "2/3", 0.3343], ["O", "2c", 0, 0, 0.2478], ["O", "2d", "1/3", "2/3", 0.08], ["O", "2d", "1/3", "2/3", 0.5829]], "relaxed_in": "r²SCAN+U (U = 1 eV on Np)", "starting_structure": "a guess, made by putting other elements into another crystal's structure, with its cell estimated from like compounds, by learned potentials and a fit to DFT's volumes"}, "ground_state": {"method": "r²SCAN+U", "program": "dft", "energy_above_hull_meV_per_atom": 7, "magnetic_order": "ferromagnetic"}, "notes_on_the_results": {"notes": ["Within 1.5 eV of the Fermi level the density of states, per eV and atom and averaged over about 0.1 eV, is highest (1.93) at −1.25 eV. It stays above half of that from −1.43 to −1.07 eV. Within 1.5 eV of the Fermi level it is lowest (0.12) at +0.55 eV.", "The remaining notes are on the crystal's structure and ground state.", "The electrons with a U may settle in several states, and this is the lowest that a search found in this cell.", "r²SCAN puts the filled 5f levels of americium too high and the empty ones too low, which can close a gap, and then makes its magnetic order unreliable. Such salts are usually insulators, so the real crystal may well have a gap."]}, "run_times": {"this_property": ["r²SCAN+U single point with density of states (9 atoms, 484 k-points, 2,800-point k-mesh for the density of states, spin-polarised): 66 s on 16 vCPUs (Intel Xeon)."]}}